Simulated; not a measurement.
{"film": "Ru", "face": "Ru(0001)", "precursor": "Ru(tmm)(CO)3", "co_reactants": ["H2O"], "abbreviations": {"tmm": "trimethylenemethane, C4H6"}, "about": "A calculated cycle of thermal atomic layer deposition (ALD), in growth on one face of the film itself, so it says nothing of nucleation on another material. Its values are calculated, and use a measurement only where they say so. The precursor and the process may never have been tried, and volatility wasn't calculated. * marks an adsorbed species, (g) a gas and (s) a solid. Formulas show which atoms are joined, and no multiple bonds.", "caveat": "In rev-vdW-DF2's tests of this slab with Cl, CO and an adatom, a finer k-mesh than the energies' moved an energy of adsorption by up to 0.01 eV (0.5%), a wider cell (where the site was the same) by 0.01 eV (0.6%), and more held layers by 0.07 eV (3.3%), where the percentages are of those energies' mean size.", "series": ["Thermal ALD on Ru(0001) with H2O, in which the metal's precursor changes", "Thermal ALD on Ru(0001) from Ru(tmm)(CO)3, in which the co-reactant changes", "Thermal ALD from Ru(tmm)(CO)3 and H2O, in which the film or its face changes"], "conditions": "Ru(tmm)(CO)3 at 10 Pa for 2 s, then H2O at 100 Pa for 10 s, each followed by 5 s in vacuum.", "method": {"slab": "The slab was cut from the crystal at rev-vdW-DF2's lattice (a = 2.711, c = 4.276 Å), and is 6.4 Å thick, with its lowest 50% of atoms held.", "dft": "Plane-wave PAW DFT in our DFT code. Each adsorbed fragment and each step was calculated alone on a slab about 11 to 14 Å wide. Learned potentials proposed poses and paths, and rev-vdW-DF2 gave the structures and the adsorbates' harmonic vibrations. r²SCAN+rVV10, optB88-vdW and RPBE are single points on those. optB88-vdW is close kin to rev-vdW-DF2, so their agreement shows little. RPBE has no dispersion, and can leave a molecule unbound on those structures, which acts as a false barrier to its landing, so its kinetics means little for bulky precursors.", "network": "The steps were listed by rule: the loss of each ligand, the scissions of small fragments, chosen transfers of H and of ligands, and the ways to volatile products. A step outside that list may be faster. A metal complex or silane that any of our cycles doses is taken only in the pose in which it lands, even where a step makes it on the face. Some have a form that is lower by 0.2 to about 2 eV, so such a step can be far too slow. A larger ligand breaks down only by the one or two routes that a rough search with the learned potential PET-MAD found easiest, and takes H in one order. That choice matters: for one Ru precursor, adding other cycles' carbon fragments cut the growth 7 to 600 times, and the precursor's own deposition thousands of times.", "rates": "Harmonic transition-state theory, on the adsorbates' own modes less a saddle's lowest, with those under 50 cm⁻¹ raised to that, and ideal gases with their full entropy. There's no tunnelling, and equivalent paths count once. Diffusion and a molecule's landing in its adsorbed state are assumed to have no barrier. An atom joins or leaves a solid, with no barrier, as a bare adatom. On a flat face a lone one usually lies well above the solid, so the last ligand may leave more easily at a real step or island. A metal atom can also do so with one of the face's O, as at a kink, and in a further run with one halogen. Either can give etching, which may or may not be real. Where DFT's layers of a compound film's own elements, or of Al or Zn, gather into islands, atoms also pass straight between those and the solids, which can speed etching as well as growth, though a step's values are a lone adatom's. Other atoms first have to leave theirs.", "simulation": "Our own mean-field rate equations, with 15 sites a nm² and nothing fitted to measurements, ran from the clean face for up to 100 cycles. Residues can go on building up for thousands, so even a growth that isn't marked as still changing may later fall, or stop. By-products never return, one with a metal, Si or B but no C or H leaves no faster than its vapour pressure in that functional allows (where it isn't also a reactant, and the calculated solids and 100 Pa of O2 can make it up; RPBE's is often many powers of ten above the others', and can give false etching), and the face keeps its structure. In a cycle, residues stay on top and block the face, and a solid that their chemical potentials favour is only noted. The precursor was also run by itself, on the steps that all its cycles on this face share, and once more with its metal's carbides, nitrides, oxides and phosphides free to grow and one atomic layer of the film within reach. Any carbon of its own can also become graphite, with no barrier, in a third such run, and in no other. In those three its own O, and its N except on a nitride, are crowded as its other fragments are. No other solid has a surface of its own, so the model can miss the growth of an oxide that ends a real window. The cycles ended sooner only where they repeated exactly, or were very slow to integrate. Any others are marked as still changing if their deposit varied by over 5% plus 0.005 atoms a nm² in the last 30, unless they swing. A swing's mean can depend on the time steps. Bare foreign adatoms that are under 1e-20 a site name no solid, unless the face also holds islands of them, or bare carbon chains.", "crowding": "A fragment's binding weakens as in DFT's layers of it, or of one with the same two or more atoms other than H, and steeply beyond the densest, which a small cell can make too sharp for a large ligand. Any other, and NH3, is raised by the layer's spreading pressure times its van der Waals footprint, and if it's volatile by at most its binding. Any attraction in DFT's layers is left out, unless single atoms gather into islands. A gas with a calculated vapour pressure counts as volatile above 1e-4 Pa, a sharp switch that can itself start or stop the growth. Only this cycle's own layers lend their curves, so another cycle on this face may crowd the same fragment differently. A molecule that may lie on top of the layer takes almost no room, so one that evaporates slowly can pile up past a layer. A metal complex's saddle is raised as its reactants are, and any other by the mean of its two sides. There are no hydrogen bonds between unlike species, so NH3 and H2O are hindered too much. In 5678 of our rev-vdW-DF2 calculations of a fragment or a saddle in a layer of another, made after this rule was chosen, the mean rise was 0.52 eV, and 0.80 eV by this rule, whose mean error was 0.50 eV (77% of the rises' mean size). 40% of those layers were of O, CO, Cl or F, and 75% on pure metals. A full layer can jam, since a step's products need their whole size in it, which can give a false lack of growth. Growth can be very sensitive to those sizes: making one residue 7% smaller cut one cycle's a hundredfold, and giving fragments that differ only in H their own sizes, in place of one, moved some onsets by over 200 K, in several functionals alike. The model also assumes that H crowds only H, that bare metal atoms crowd only each other, that a co-reactant's own O, N, halogen, Si, B, Al or Zn species crowd only each other (but for O beside a halide or oxide precursor), and that all the rest crowd each other. In DFT's layers those groups do crowd each other. The assumption stands in for a real layer's defects and for reactions on top of it, so the groups' amounts can add up to more than a real face holds. One further run has a single group. Where a layer was calculated in two cells, and its lone fragment binds more strongly in the wider one than in the narrower, that gain is left out, as is any smaller repulsion."}, "checks_against_measurements": ["This model missed our pass mark against published processes (70% of each outcome right, and temperatures within 50 K, better than guessing their median and 75% in order). So did an earlier version, whose cases guided its changes. It ran at its own doses, on flat faces, and is fitted to no case, but wasn't built blind to any. Growth counted, self-limited or not, at any temperature that the paper tried, unless one foreign solid stayed favoured. The figures are rev-vdW-DF2's. Its new cases are too few for a pass. Of 6 processes that grew the metal, it grew it in 3, but all of those are just old cases with one more dose. In 6 that grew an oxide or a nitride, it grew no metal, but nothing else either. For 7 precursors, its temperatures of decomposition were a mean 219 K from the published ones (42% of the absolute temperature; +162 K with its sign), or 120 K (23%; +40 K) if their carbon can become graphite, against 85 K for guessing their median. Many of the published ones are only upper bounds, and one is disputed. On the old cases, which are no test of the changes, it grew the metal in 19 of the 24 that did (RPBE in 4, and rev-vdW-DF2 in 2 if every adsorbate crowds every other), and wrongly in 3 of the 11 that didn't. It was off by 78 K (16%; +58 K) in 18 lowest reported temperatures of growth, against 47 K for guessing, and by 267 K (50%; +255 K) in 8 of decomposition, or 126 K (24%; +37 K) with graphite, against 86 K. Temperatures outside 50 to 650 °C count as those ends, and without graphite 9 of the 15 precursors didn't decompose below 650 °C. Most of the processes that grew the metal burn the ligands of Ru, Rh or Ir, and none confirms the model's growth from a chloride, or of a silicide or an aluminide.", "Against the tabulated enthalpies of 26 whole reactions of 12 precursors (halides, carbonyls and RuO₄), for each molecule of precursor, the mean absolute error was 1.57 eV (47% of the mean size) in rev-vdW-DF2, 1.59 (47%) in r²SCAN+rVV10, 1.94 (57%) in optB88-vdW and 1.76 (52%) in RPBE. Every one was too far uphill in every method, so the methods' spread doesn't show this error. VASP repeated three of them in all but RPBE, and was a further 0.05 to 0.36 eV uphill (2% to 13% of the error). In rev-vdW-DF2, 93 differences between them of over 0.3 eV (5.1 on average) were 15% off, and 95% had the right sign. So rev-vdW-DF2 missed our pass mark (0.5 eV and 15%). For 3 that burn two precursors' ligands, the mean absolute error was 5.53 eV (8.9% of the mean size) in rev-vdW-DF2, 4.46 (7.1%) in r²SCAN+rVV10, 5.67 (9.1%) in optB88-vdW and 4.88 (7.8%) in RPBE. So rev-vdW-DF2 missed our pass mark (the same).", "Against 15 barriers of small molecules on Ru, Rh, Ir and NiAl, derived from measurements (three are those of functionals that match molecular beams, one of them RPBE), the mean absolute error was 0.41 eV (46% of the mean size) in rev-vdW-DF2, 0.50 (55%) in r²SCAN+rVV10, 0.35 (39%) in optB88-vdW and 0.16 (18%) in RPBE. On average rev-vdW-DF2 put the 7 from the gas 0.56 eV (77%) too low, the 5 splittings on the surface 0.29 eV (31%) too low and the 3 recombinations 0.28 eV (22%) too high. In rev-vdW-DF2, 29 differences between them of over 0.2 eV (0.87 on average) were 58% off, and 86% had the right sign. So rev-vdW-DF2 missed our pass mark (0.2 eV and 25%, with differences under 50% off and 85% right in sign). RPBE met it. Trends between faces are barely tested. No measured case had a halogen, a precursor or a large ligand, or was on Mo or a silicide.", "Against 9 binding energies of H, O and small molecules on Ru, Rh and Ir, derived from measurements, the mean absolute error was 0.33 eV (29% of the mean size) in rev-vdW-DF2, 0.49 (43%) in r²SCAN+rVV10, 0.33 (29%) in optB88-vdW and 0.29 (25%) in RPBE. In rev-vdW-DF2, all of them were too strong. RPBE's error is mostly that of NH₃ and two alkanes, which it binds too weakly or not at all. In rev-vdW-DF2, 7 differences between them of over 0.2 eV (0.61 on average) were 25% off, and 100% had the right sign. So rev-vdW-DF2 missed our pass mark (0.2 eV and 25%, with differences under 50% off and 85% right in sign). Trends between faces are barely tested. No measured case had a halogen, a precursor or a large ligand, or was on Mo or a compound."], "this_network": {"fragments": 58, "steps": {"with a saddle": 81, "with no saddle on their lowest proposed path": 2, "with an estimated top": 2}, "layers": 11}, "how_steps_are_given": "Each functional's list is the reaction energy and the barrier (electronic, in eV), and log10 of the rate constant per second at 200, 300 and 400 °C. All are for the bare face, and count from reactants that lie apart, so crowding changes them. A rate is the constant times each reactant's coverage, and a landing's is for one site at its dose's pressure. The bonds and the prefactor are rev-vdW-DF2's, and the prefactor goes with the electronic barrier at 300 °C. The lists of fastest steps rank only scissions, chosen transfers and desorption, and not additions or most other reverse steps, which may be faster.", "cycle": {"simulation": "rev-vdW-DF2's at 350 °C", "outcome": "self-limited growth", "its last cycle's balance for each Ru atom, to two figures, without traces but with side reactions, which an endless supply of gas can make huge": "Ru(tmm)(CO)3(g) + 6.8 H2O(g) → Ru(s) + 2.8 CO2(g) + 4.1 CO(g) + 9.8 H2(g)", "route": "One closed route along that cycle's net flows, for one unit of Ru. Others run beside it, so its net reaction needn't be the balance.", "net": {"reaction": "Ru(tmm)(CO)3(g) + 4 H2O(g) → Ru(s) + 7 CO(g) + 7 H2(g)", "electronic energy, and free energy at 200, 300 and 400 °C with each gas at 1 bar, in eV": {"rev-vdW-DF2": [8.99, 1.59, 0.39, -0.82], "r²SCAN+rVV10": [9.95, 2.56, 1.35, 0.14], "optB88-vdW": [8.48, 1.09, -0.12, -1.33], "RPBE": [8.23, 0.83, -0.37, -1.58]}, "agreement": "The functionals disagree on the sign at 300 °C, where they differ by up to 1.72 eV, or 309% of its mean size.", "by_other_methods": {"about": "Enthalpy at 298 K, partly from measurement. The gases and the solid's free atoms are in each method, in Gaussians, with rev-vdW-DF2's vibrations. The atoms condense by their elements' measured enthalpies of sublimation (CRC Handbook, 2000), and a compound forms from its elements in rev-vdW-DF2. It has no spin–orbit coupling, whose lowering of a heavy atom would put deposition further downhill. No rate or simulation uses it. Against the tabulated enthalpies of 12 reductions of gaseous halides and oxides by H₂, the mean absolute error was 0.46 eV (20% of the mean size) in ωB97M-V, 0.55 (23%) in ωB97M(2) and 0.35 (15%) in CCSD(T). So ωB97M-V missed our pass mark (0.5 eV and 15%). On the 26 reactions by which the slabs' methods were checked, the mean absolute error was 0.72 eV (21% of the mean size) in ωB97M-V, 0.85 (25%) in ωB97M(2) and 0.32 (9.4%) in CCSD(T). On the 3 that burn ligands, the mean absolute error was 1.68 eV (2.7% of the mean size) in ωB97M-V, 1.68 (2.7%) in ωB97M(2) and 0.32 (2.1%) in CCSD(T) (on the 1 that gave a value). No scored case had Rh or Ir.", "enthalpy_at_25_°C_eV": {"CCSD(T)": 6.04, "ωB97M-V": 5.7, "ωB97M(2)": 6.47}}}, "doses": [{"dose": "Ru(tmm)(CO)3", "sum": "Ru(tmm)(CO)3(g) + O* → Ru(s) + CH2CC* + 4 CO(g) + 2 H2(g)", "steps": [{"step": "Ru(tmm)(CO)3(g) → Ru(tmm)(CO)3*", "rev-vdW-DF2": [-3.4, 0.0, 3.7, 3.7, 3.6], "r²SCAN+rVV10": [-4.0, 0.0, 3.7, 3.7, 3.6], "optB88-vdW": [-3.22, 0.0, 3.7, 3.7, 3.6], "RPBE": [-1.07, 0.0, 3.7, 3.7, 3.6]}, {"step": "Ru(tmm)(CO)3* → Ru(CH2C(CH)CH2)(CO)3* + H*", "rev-vdW-DF2": [-0.92, 0.36, 10.1, 10.5, 10.9], "r²SCAN+rVV10": [-1.0, 0.38, 9.9, 10.4, 10.8], "optB88-vdW": [-0.76, 0.49, 8.8, 9.5, 10.0], "RPBE": [-0.58, 0.59, 7.6, 8.5, 9.2], "bonds_at_the_saddle": "C–H 1.55 Å", "log10_prefactor": 13.7}, {"step": "Ru(CH2C(CH)CH2)(CO)3* → Ru(CO)3* + CH2C(CH)CH2*", "note": "Its top isn't a converged saddle, but is held where a learned potential's was.", "rev-vdW-DF2": [-0.03, 0.51, 7.8, 8.9, 9.6], "r²SCAN+rVV10": [-0.03, 0.59, 7.0, 8.2, 9.0], "optB88-vdW": [-0.05, 0.41, 8.9, 9.8, 10.4], "RPBE": [-0.11, 0.17, 11.4, 11.8, 12.1], "log10_prefactor": 13.4}, {"step": "Ru(CO)3* → Ru(CO)2* + CO*", "note": "Its top isn't a converged saddle, but is held where a learned potential's was.", "rev-vdW-DF2": [-0.11, 0.21, 11.0, 11.3, 11.6], "r²SCAN+rVV10": [-0.18, 0.24, 10.7, 11.1, 11.4], "optB88-vdW": [-0.08, 0.23, 10.8, 11.2, 11.5], "RPBE": [-0.05, 0.26, 10.4, 10.9, 11.2], "log10_prefactor": 13.2}, {"step": "CH2C(CH)CH2* → CH2C(C)CH2* + H*", "rev-vdW-DF2": [-0.33, 0.27, 11.1, 11.5, 11.8], "r²SCAN+rVV10": [-0.38, 0.26, 11.2, 11.6, 11.8], "optB88-vdW": [-0.29, 0.3, 10.7, 11.2, 11.5], "RPBE": [-0.29, 0.3, 10.7, 11.2, 11.5], "bonds_at_the_saddle": "C–H 1.59 Å", "log10_prefactor": 13.8}, {"step": "CH2C(C)CH2* → CH2C(C)CH* + H*", "rev-vdW-DF2": [0.1, 0.64, 7.6, 8.6, 9.3], "r²SCAN+rVV10": [0.06, 0.63, 7.7, 8.7, 9.4], "optB88-vdW": [0.21, 0.74, 6.5, 7.7, 8.5], "RPBE": [0.19, 0.72, 6.8, 7.9, 8.7], "bonds_at_the_saddle": "C–H 1.65 Å", "log10_prefactor": 14.2}, {"step": "CH2C(C)CH* → CH2CC* + CH*", "rev-vdW-DF2": [-0.5, 0.8, 5.6, 7.0, 8.0], "r²SCAN+rVV10": [-0.6, 0.85, 5.0, 6.5, 7.6], "optB88-vdW": [-0.48, 0.77, 5.9, 7.2, 8.2], "RPBE": [-0.49, 0.66, 7.0, 8.2, 9.0], "bonds_at_the_saddle": "C–C 1.87 Å", "log10_prefactor": 14.0}, {"step": "Ru(CO)2* → Ru(CO)* + CO*", "rev-vdW-DF2": [0.18, 0.41, 9.1, 9.9, 10.5], "r²SCAN+rVV10": [0.25, 0.51, 8.0, 9.0, 9.7], "optB88-vdW": [0.07, 0.33, 10.0, 10.6, 11.1], "RPBE": [-0.23, 0.13, 12.1, 12.4, 12.6], "bonds_at_the_saddle": "Ru–O 3.27 Å", "log10_prefactor": 13.5}, {"step": "Ru(CO)* → Ru* + CO*", "rev-vdW-DF2": [-0.19, 0.27, 10.0, 10.5, 10.9], "r²SCAN+rVV10": [-0.21, 0.27, 9.9, 10.5, 10.8], "optB88-vdW": [-0.22, 0.26, 10.1, 10.5, 10.9], "RPBE": [-0.22, 0.31, 9.6, 10.2, 10.6], "bonds_at_the_saddle": "Ru–C 2.84 Å", "log10_prefactor": 12.9}, {"step": "Ru* → Ru(s)", "reaction_energy_eV": {"rev-vdW-DF2": -1.34, "r²SCAN+rVV10": -1.37, "optB88-vdW": -1.26, "RPBE": -1.24}}, {"step": "CO* → CO(g)", "times": "4", "rev-vdW-DF2": [2.03, 2.03, -5.3, -1.7, 0.8], "r²SCAN+rVV10": [2.22, 2.22, -7.3, -3.4, -0.6], "optB88-vdW": [1.99, 1.99, -4.8, -1.3, 1.1], "RPBE": [1.65, 1.65, -1.2, 1.7, 3.7], "log10_prefactor": 16.2}, {"step": "2 CH* → C2H2*", "rev-vdW-DF2": [0.42, 1.22, -0.2, 2.1, 3.7], "r²SCAN+rVV10": [0.53, 1.34, -1.6, 1.0, 2.7], "optB88-vdW": [0.45, 1.23, -0.4, 2.0, 3.6], "RPBE": [0.38, 1.17, 0.3, 2.5, 4.1], "bonds_at_the_saddle": "C–C 2.09 Å", "log10_prefactor": 12.8}, {"step": "C2H2* → CHC* + H*", "rev-vdW-DF2": [-0.07, 0.68, 7.3, 8.3, 9.1], "r²SCAN+rVV10": [-0.15, 0.65, 7.6, 8.6, 9.4], "optB88-vdW": [-0.02, 0.73, 6.7, 7.9, 8.8], "RPBE": [-0.01, 0.74, 6.6, 7.8, 8.7], "bonds_at_the_saddle": "C–H 1.59 Å", "log10_prefactor": 14.3}, {"step": "CHC* → C2* + H*", "rev-vdW-DF2": [0.48, 1.31, 0.7, 2.9, 4.5], "r²SCAN+rVV10": [0.42, 1.31, 0.7, 2.9, 4.5], "optB88-vdW": [0.52, 1.35, 0.3, 2.6, 4.2], "RPBE": [0.55, 1.37, 0.0, 2.4, 4.0], "bonds_at_the_saddle": "C–H 1.60 Å", "log10_prefactor": 14.4}, {"step": "C2* + O* → CCO*", "rev-vdW-DF2": [0.15, 2.1, -9.1, -5.2, -2.5], "r²SCAN+rVV10": [0.38, 2.34, -11.6, -7.3, -4.2], "optB88-vdW": [0.06, 2.11, -9.2, -5.3, -2.5], "RPBE": [-0.3, 2.02, -8.3, -4.5, -1.9], "bonds_at_the_saddle": "C–O 1.78 Å", "log10_prefactor": 13.3}, {"step": "CCO* → CO* + C*", "rev-vdW-DF2": [-0.63, 0.38, 9.0, 9.6, 10.0], "r²SCAN+rVV10": [-0.81, 0.31, 9.7, 10.2, 10.6], "optB88-vdW": [-0.62, 0.43, 8.4, 9.2, 9.7], "RPBE": [-0.59, 0.44, 8.4, 9.1, 9.6], "bonds_at_the_saddle": "C–C 1.76 Å", "log10_prefactor": 13.0}, {"step": "C* + H* → CH*", "rev-vdW-DF2": [-0.05, 0.79, 4.9, 6.4, 7.5], "r²SCAN+rVV10": [0.04, 0.86, 4.2, 5.8, 7.0], "optB88-vdW": [-0.11, 0.79, 5.0, 6.4, 7.5], "RPBE": [-0.12, 0.78, 5.1, 6.6, 7.6], "bonds_at_the_saddle": "C–H 1.62 Å", "log10_prefactor": 13.4}, {"step": "2 H* → H2*, with no saddle by assumption", "times": "2", "note": "Many starts of H2* fell apart as they relaxed on the learned potential PET-MAD, so the simulation lets it split and rejoin with no saddle, beside any path that has one. DFT didn't test that.", "reaction_energy_eV": {"rev-vdW-DF2": 0.71, "r²SCAN+rVV10": 0.77, "optB88-vdW": 0.67, "RPBE": 0.66}}, {"step": "H2* → H2(g)", "times": "2", "rev-vdW-DF2": [0.52, 0.52, 9.1, 9.9, 10.5], "r²SCAN+rVV10": [0.69, 0.69, 7.3, 8.5, 9.3], "optB88-vdW": [0.44, 0.44, 9.9, 10.6, 11.1], "RPBE": [0.28, 0.28, 11.6, 12.0, 12.3], "log10_prefactor": 14.5}]}, {"dose": "H2O", "sum": "CH2CC* + 4 H2O(g) → 3 CO(g) + 5 H2(g) + O*", "steps": [{"step": "CH2CC* → CH2C* + C*", "rev-vdW-DF2": [-0.57, 1.02, 2.2, 4.1, 5.4], "r²SCAN+rVV10": [-0.69, 1.01, 2.3, 4.1, 5.4], "optB88-vdW": [-0.57, 1.03, 2.1, 4.0, 5.3], "RPBE": [-0.53, 1.03, 2.1, 4.0, 5.3], "bonds_at_the_saddle": "C–C 2.02 Å", "log10_prefactor": 13.1}, {"step": "CH2C* → CHC* + H*", "rev-vdW-DF2": [-0.1, 0.81, 6.2, 7.5, 8.4], "r²SCAN+rVV10": [-0.18, 0.77, 6.6, 7.8, 8.7], "optB88-vdW": [0.03, 0.94, 4.8, 6.3, 7.4], "RPBE": [0.05, 0.93, 4.9, 6.4, 7.4], "bonds_at_the_saddle": "C–H 1.48 Å", "log10_prefactor": 14.6}, {"step": "H2O(g) → H2O*", "times": "4", "rev-vdW-DF2": [-0.61, 0.0, 5.3, 5.2, 5.2], "r²SCAN+rVV10": [-0.74, 0.0, 5.3, 5.2, 5.2], "optB88-vdW": [-0.61, 0.0, 5.3, 5.2, 5.2], "RPBE": [-0.17, 0.0, 4.6, 4.5, 4.5]}, {"step": "CHC* → C2* + H*", "values": "as above"}, {"step": "2 H* → H2*, with no saddle by assumption", "times": "5", "values": "as above"}, {"step": "H2* → H2(g)", "times": "5", "values": "as above"}, {"step": "CCO* → CO* + C*", "values": "as above"}, {"step": "CO* → CO(g)", "times": "3", "values": "as above"}, {"step": "COH* → CO* + H*", "times": "2", "rev-vdW-DF2": [-0.74, 1.0, 3.8, 5.4, 6.5], "r²SCAN+rVV10": [-0.82, 1.03, 3.5, 5.1, 6.2], "optB88-vdW": [-0.79, 1.05, 3.3, 4.9, 6.1], "RPBE": [-0.88, 1.12, 2.5, 4.3, 5.5], "bonds_at_the_saddle": "O–H 1.31 Å", "log10_prefactor": 14.2}, {"step": "C2* + O* → CCO*", "values": "as above"}, {"step": "H2O* + O* → 2 OH*", "times": "4", "rev-vdW-DF2": [0.2, 0.53, 7.3, 8.0, 8.6], "r²SCAN+rVV10": [0.18, 0.61, 6.5, 7.4, 8.0], "optB88-vdW": [0.21, 0.54, 7.2, 8.0, 8.6], "RPBE": [0.39, 0.57, 6.9, 7.7, 8.3], "bonds_at_the_saddle": "O–H 1.30 Å, H–O 1.16 Å", "log10_prefactor": 12.7}, {"step": "OH* + C* → COH*", "times": "2", "rev-vdW-DF2": [0.27, 1.41, -2.0, 0.6, 2.5], "r²SCAN+rVV10": [0.45, 1.58, -3.8, -0.8, 1.2], "optB88-vdW": [0.27, 1.4, -1.9, 0.7, 2.5], "RPBE": [0.01, 1.25, -0.2, 2.1, 3.7], "bonds_at_the_saddle": "C–O 2.02 Å", "log10_prefactor": 13.0}, {"step": "OH* → H* + O*", "times": "6", "rev-vdW-DF2": [-0.73, 0.91, 4.6, 6.1, 7.1], "r²SCAN+rVV10": [-0.81, 0.96, 4.0, 5.6, 6.7], "optB88-vdW": [-0.7, 0.94, 4.3, 5.8, 6.8], "RPBE": [-0.67, 0.95, 4.2, 5.7, 6.8], "bonds_at_the_saddle": "O–H 1.33 Å", "log10_prefactor": 14.1}]}]}, "competing_reactions": {"fastest_steps_of_each_reactant_and_ligand": {"Ru(tmm)(CO)3*": [{"step": "Ru(tmm)(CO)3* → Ru(CH2C(CH)CH2)(CO)3* + H*", "values": "as above"}, {"step": "Ru(tmm)(CO)3* → Ru(tmm)(CO)2* + CO*", "rev-vdW-DF2": [-0.79, 0.26, 9.1, 9.7, 10.1], "r²SCAN+rVV10": [-0.8, 0.28, 8.9, 9.4, 9.9], "optB88-vdW": [-0.86, 0.24, 9.4, 9.9, 10.2], "RPBE": [-0.97, 0.3, 8.7, 9.3, 9.8], "bonds_at_the_saddle": "Ru–C 2.22 Å", "log10_prefactor": 11.9}, {"step": "Ru(tmm)(CO)3* → Ru(CO)3* + tmm*", "note": "Its top is the highest of several saddles.", "rev-vdW-DF2": [-1.14, 0.41, 8.4, 9.1, 9.6], "r²SCAN+rVV10": [-1.18, 0.39, 8.6, 9.3, 9.7], "optB88-vdW": [-1.15, 0.49, 7.6, 8.4, 9.0], "RPBE": [-1.01, 0.68, 5.6, 6.8, 7.6], "bonds_at_the_saddle": "Ru–C 2.17 Å", "log10_prefactor": 12.7}, {"step": "Ru(tmm)(CO)3* → Ru(tmm)(CO)3(g)", "rev-vdW-DF2": [3.4, 3.4, -18.3, -12.0, -7.5], "r²SCAN+rVV10": [4.0, 4.0, -24.7, -17.2, -12.0], "optB88-vdW": [3.22, 3.22, -16.4, -10.3, -6.1], "RPBE": [1.07, 1.07, 6.5, 8.5, 9.9], "log10_prefactor": 17.9}], "H2O*": [{"step": "H2O* → H2O(g)", "rev-vdW-DF2": [0.61, 0.61, 9.0, 9.9, 10.6], "r²SCAN+rVV10": [0.74, 0.74, 7.6, 8.8, 9.6], "optB88-vdW": [0.61, 0.61, 9.0, 10.0, 10.6], "RPBE": [0.17, 0.17, 13.0, 13.1, 13.1], "log10_prefactor": 15.3}, {"step": "H2O* + O* → 2 OH*", "values": "as above"}, {"step": "H2O* → OH* + H*", "rev-vdW-DF2": [-0.53, 0.81, 5.6, 6.7, 7.6], "r²SCAN+rVV10": [-0.62, 0.87, 4.9, 6.2, 7.1], "optB88-vdW": [-0.49, 0.84, 5.3, 6.5, 7.3], "RPBE": [-0.28, 0.89, 4.7, 6.0, 6.9], "bonds_at_the_saddle": "O–H 1.45 Å", "log10_prefactor": 13.8}], "tmm*": [{"step": "tmm* → CH2C(CH)CH2* + H*", "rev-vdW-DF2": [0.2, 0.77, 6.4, 7.6, 8.4], "r²SCAN+rVV10": [0.14, 0.75, 6.6, 7.7, 8.5], "optB88-vdW": [0.34, 0.91, 5.0, 6.4, 7.4], "RPBE": [0.33, 0.88, 5.2, 6.6, 7.6], "bonds_at_the_saddle": "C–H 1.60 Å", "log10_prefactor": 14.4}], "CO*": [{"step": "CO* → CO(g)", "values": "as above"}, {"step": "CO* → C* + O*", "rev-vdW-DF2": [-0.25, 2.03, -8.7, -5.1, -2.5], "r²SCAN+rVV10": [-0.44, 2.07, -9.1, -5.4, -2.8], "optB88-vdW": [-0.18, 2.13, -9.8, -5.9, -3.2], "RPBE": [0.21, 2.42, -12.9, -8.5, -5.4], "bonds_at_the_saddle": "C–O 1.77 Å", "log10_prefactor": 12.8}]}, "the_precursor_alone": {"about": "One dose and purge of the precursor on the clean face at 400 °C, in rev-vdW-DF2's simulation.", "gases_given_off_less_taken_up_per_nm2": {"CO(g)": 13, "H2(g)": 10, "Ru(tmm)(CO)3(g)": -4.3, "C2H2(g)": 2.2, "CH3CCH(g)": 0.023}, "left_on_each_nm2": {"C2*": 5.3, "CHC*": 0.43, "CH2CC*": 0.36, "CH*": 0.33, "C*": 0.052}, "one_of_its_routes": "Ru(tmm)(CO)3(g) → Ru(s) + C2H2(g) + 3 CO(g) + 2 H2(g) + C2*", "steps": [{"step": "Ru(tmm)(CO)3(g) → Ru(tmm)(CO)3*", "values": "as above"}, {"step": "Ru(tmm)(CO)3* → Ru(CH2C(CH)CH2)(CO)3* + H*", "values": "as above"}, {"step": "Ru(CH2C(CH)CH2)(CO)3* → Ru(CO)3* + CH2C(CH)CH2*", "values": "as above"}, {"step": "Ru(CO)3* → Ru(CO)2* + CO*", "values": "as above"}, {"step": "CH2C(CH)CH2* → CH2C(C)CH2* + H*", "values": "as above"}, {"step": "CH2C(C)CH2* → CH2C(C)CH* + H*", "values": "as above"}, {"step": "CH2C(C)CH* → CH2CC* + CH*", "values": "as above"}, {"step": "Ru(CO)2* → Ru(CO)* + CO*", "values": "as above"}, {"step": "CH2CC* → CH2C* + C*", "values": "as above"}, {"step": "Ru(CO)* → Ru* + CO*", "values": "as above"}, {"step": "CH2C* → CHC* + H*", "values": "as above"}, {"step": "CHC* → C2* + H*", "values": "as above"}, {"step": "CO* → CO(g)", "times": "3", "values": "as above"}, {"step": "C* + H* → CH*", "values": "as above"}, {"step": "2 CH* → C2H2*", "values": "as above"}, {"step": "C2H2* → C2H2(g)", "rev-vdW-DF2": [3.22, 3.22, -17.1, -11.2, -7.1], "r²SCAN+rVV10": [3.5, 3.5, -20.1, -13.7, -9.2], "optB88-vdW": [3.0, 3.0, -14.8, -9.3, -5.5], "RPBE": [2.42, 2.42, -8.7, -4.2, -1.1], "log10_prefactor": 17.1}, {"step": "2 H* → H2*, with no saddle by assumption", "times": "2", "values": "as above"}, {"step": "H2* → H2(g)", "times": "2", "values": "as above"}, {"step": "Ru* → Ru(s)", "values": "as above"}]}, "by_thermodynamics": {"about": "Each reactant's most favourable overall reaction by itself or with the film, whatever its rate, among the calculated solids and this network's gases, by rev-vdW-DF2's free energy at 300 °C.", "Ru(tmm)(CO)3": {"reaction": "Ru(tmm)(CO)3(g) → Ru(s) + 4 C(s) + 3/2 CO2(g) + 3/2 CH4(g)", "electronic energy, and free energy at 200, 300 and 400 °C with each gas at 1 bar, in eV": {"rev-vdW-DF2": [-3.36, -4.34, -4.53, -4.72], "r²SCAN+rVV10": [-3.42, -4.4, -4.59, -4.78], "optB88-vdW": [-3.28, -4.26, -4.45, -4.64], "RPBE": [-2.65, -3.63, -3.83, -4.01]}, "agreement": "The functionals agree on the sign at 300 °C, where they differ by up to 0.76 eV, or 17% of its mean size."}, "H2O": "none"}, "decomposition_in_the_gas": {"method": "Single points in Gaussian bases in our DFT code, on PBE0-D3(BJ) structures, for the single steps that a search with the learned potential OrbMol-v2 found likeliest. Saddles have transition-state theory's rates, and bonds that break without one a ceiling, from rejoining at every collision. The rates are for 10 Pa of the vapour in 100 Pa of N2, and are forward ones alone, so less is lost where the products rejoin. Surfaces, chains and routes of several steps aren't counted, and can be far faster. Against 5 measured rates of silanes' and aluminium alkyls' eliminations at high pressure, the rates were off by a mean factor of 18.1 in ωB97M-V, 19.8 in PBE0-D3(BJ) and 86.0 in r²SCAN-D4. As free-energy barriers, in ωB97M-V, 8 differences between them of over 0.2 eV (0.68 on average) were 29% off, and 100% had the right sign. So ωB97M-V missed our pass mark (tenfold, with differences under 50% off and 85% right in sign). No transition metal's rate was checked, nor the slowing at low pressure. These rates aren't in the simulation.", "Ru(tmm)(CO)3": {"fastest_at_400_°C": "Ru(tmm)(CO)3 → Ru(tmm)(CO)2 + CO", "log10 of a ceiling on the calculated channels' forward rate per second at 200, 300 and 400 °C": {"ωB97M-V": [-0.9, 2.5, 4.6], "PBE0-D3(BJ)": [-3.2, 0.6, 3.2], "r²SCAN-D4": [-3.7, 0.2, 2.9], "ωB97M(2)": [-2.6, 1.1, 3.6], "CCSD(T)": [-1.5, 2.0, 4.3]}}, "H2O": {"fastest_at_400_°C": "H2O → OH + H", "log10 of a ceiling on the calculated channels' forward rate per second at 200, 300 and 400 °C": {"ωB97M-V": [-45.4, -36.0, -29.4], "PBE0-D3(BJ)": [-44.1, -35.0, -28.5], "r²SCAN-D4": [-44.1, -34.9, -28.5], "ωB97M(2)": [-45.7, -36.3, -29.6], "CCSD(T)": [-45.7, -36.3, -29.6]}}}}, "simulated_growth": {"about": "Simulated every 25 °C. Growth is the metal's atoms a nm² in the last cycle, and counts from 0.15. It's unlimited, as in chemical vapour deposition, if it's over 30 or if a dose of the precursor by itself still deposits over a quarter as much after 200 to 1,900 s of it, on the shared steps, which lack any traps or routes that this cycle's add. That deposit may then still be changing, by tenfold or more. What one reactant deposits otherwise is named at about that share, and etching is a net loss of the metal. Such rates assume an endless supply of gas. Self-limited growth needn't be saturated, since the cycle may clear the residues that stop a reactant by itself. A window is where growth is self-limited, the metal's share of the deposit is within 9 at.% of the film's, the precursor doesn't go on depositing with its residues, and no foreign solid is named. One is named only if it's favoured at the end of every dose (in unlimited growth, of the precursor's), among the elements and the incomplete set of compounds, nearly all binary, that were calculated. The face also has to hold over one atom a nm² of each of its foreign elements, even if only in whole ligands, so a solid may be favoured within a window too. Of several, the one that gains most for each of its atoms is named, though another may be more stable. Wherever growth passed those tests as self-limited, up to five cycles were also run with the precursor's dose 100 times as long, and likewise with that of any co-reactant with Al or Zn. The precursor's part of a deposit is its metal, and that co-reactant's is all the rest. Unless that part was then under 4.5 atoms a nm², or under 7.5 times the usual growth, whole runs followed with the dose 10 and 100 times as long, and one that swings gives its mean. A rise from one length to the next is steep if each usual dose's length adds over 0.15 atoms a nm², and over a quarter of the usual growth. Growth doesn't count as self-limited where that part passes 45 atoms a nm² (80 for the precursor on a metal, with a co-reactant of Si or B, or with one of Al or Zn where the precursor alone deposits under 0.15) with or after a steep rise, even if it then levels off. Where the hundredfold dose gave under 45, but over 13.5 and over 22.5 times the usual growth, a dose 1,000 times as long was run too, which counts only if its own rise is steep. All those runs start from the clean face, which a longer dose can poison sooner, so a rise can be missed. The amounts are given up to 400 °C, and not for the further runs. All four functionals put every checked deposition from a halide, a carbonyl or RuO4 too far uphill, by about half of its enthalpy's mean size, so a lack of growth, or etching, may be false even where they agree.", "doubt": "The precursor's carbon has no sink in the model's main runs, so any that stays shuts the face, and limits the growth by assumption. A lack of deposition by the precursor alone, or a window's upper end, is therefore no sign that it's stable. In the other limit, if its carbon can also become graphite with no barrier, which may be too easy, the precursor alone first goes on depositing at 300 °C in rev-vdW-DF2. Only bare C atoms and chains become graphite, so any other fragments can jam the face, and delay that by over 100 K. Whether rev-vdW-DF2 has a window rests on which adsorbates are assumed to crowd each other.", "rev-vdW-DF2": {"outcomes": {"50 to 225 °C": "no growth of Ru, with solid C favoured", "250 to 275 °C": "self-limited growth, with solid C favoured", "300 to 400 °C": "self-limited growth", "425 to 450 °C": "self-limited growth; the precursor by itself deposits more if its residues can form RuC (which is unstable to its elements at 300 °C, and so stands for an impure film)", "475 to 650 °C": "unlimited growth, with solid C favoured; the precursor by itself deposits more if its residues can form RuC (which is unstable to its elements at 300 °C, and so stands for an impure film)"}, "°C": [100, 150, 200, 250, 300, 350, 400], "Ru in a cycle": [0, 0, 0, 1.9, 4.5, 5.2, 6.2], "Ru from the precursor alone, with no sink for its carbon": [0, 0, 0, 0, 0.01, 0.12, 0.43], "the same if its residues can form solids": [0, 0, 0.0057, 0, 0.0053, 0.26, 1.4], "Ru from the precursor alone, if its residues can form solids, and its carbon graphite, with no barrier": [0.018, 0, 0, 0, 5.3, 5.5, 9.0], "atoms a nm² in a cycle with longer doses of Ru(tmm)(CO)3": {"400 °C": {"times as long": [1, 10, 100], "Ru": [6.2, 12, 59]}}, "C left in broken ligands by its first dose": [8.2, 15, 16, 15, 15, 14, 13], "at_225_°C_where_the_cycles_give_no_growth": {"left_on_each_nm2": {"O*": 14, "CH2CC*": 4.9, "CH3CC*": 0.076}, "most_limiting_step": "CH2CC* → CH2C* + C*, in the dose and purge of H2O. Its barrier on the bare face is 1.02 eV. Made ten times faster both ways, it raises the growth a few cycles later from 0.0004 to 0.0064, the most of 22 tried that pile up no residue. Over the last 20 of 200 more cycles the mean growth is 0.42 with that haste, and 0.0004 without."}}, "r²SCAN+rVV10": {"outcomes": {"50 to 250 °C": "no growth of Ru, with solid C favoured", "275 to 300 °C": "self-limited growth, with solid C favoured", "325 to 425 °C": "self-limited growth", "450 to 475 °C": "self-limited growth; the precursor by itself deposits more if its residues can form RuC (which is unstable to its elements at 300 °C, and so stands for an impure film)", "500 °C": "growth; the deposit rises steeply with a longer dose of Ru(tmm)(CO)3, to several layers; the precursor by itself deposits more if its residues can form RuC (which is unstable to its elements at 300 °C, and so stands for an impure film)", "525 to 650 °C": "unlimited growth, with solid C favoured; the precursor by itself deposits more if its residues can form RuC (which is unstable to its elements at 300 °C, and so stands for an impure film)"}, "°C": [100, 150, 200, 250, 300, 350, 400], "Ru in a cycle": [0, 0, 0.005, 0, 3.8, 5.0, 5.8], "Ru from the precursor alone, with no sink for its carbon": [0.014, 0, 0, 0, 0, 0.042, 0.21], "the same if its residues can form solids": [0.014, 0, 0, 0, 0, 0.067, 0.51], "Ru from the precursor alone, if its residues can form solids, and its carbon graphite, with no barrier": [0.015, 0, 0, 0, 0.0056, 5.4, 6.0], "C left in broken ligands by its first dose": [7.9, 11, 16, 16, 15, 15, 14], "at_250_°C_where_the_cycles_give_no_growth": {"left_on_each_nm2": {"O*": 15, "CH2CC*": 4.8, "CH3CC*": 0.19}, "most_limiting_step": "CH2CC* → CH2C* + C*, in the dose and purge of H2O. Its barrier on the bare face is 1.01 eV. Made ten times faster both ways, it raises the growth a few cycles later from 0.00039 to 0.0044, the most of 1 tried that pile up no residue. Over the last 20 of 200 more cycles the mean growth is 0.005 with that haste, and 0.00039 without."}}, "optB88-vdW": {"outcomes": {"50 to 200 °C": "no growth of Ru, with solid C favoured", "225 to 275 °C": "self-limited growth, with solid C favoured", "300 to 350 °C": "self-limited growth", "375 to 650 °C": "unlimited growth, with solid C favoured; the precursor by itself deposits more if its residues can form RuC (which is unstable to its elements at 300 °C, and so stands for an impure film)"}, "°C": [100, 150, 200, 250, 300, 350, 400], "Ru in a cycle": [0, 0, 0, 1.9, 4.8, 5.3, 7.7], "Ru from the precursor alone, with no sink for its carbon": [0, 0, 0, 0.0052, 0.024, 0.96, 3.9], "the same if its residues can form solids": [0, 0, 0.006, 0, 0.047, 1.1, 6.3], "Ru from the precursor alone, if its residues can form solids, and its carbon graphite, with no barrier": [0, 0, 0, 0, 5.2, 5.5, 10], "C left in broken ligands by its first dose": [8.3, 16, 15, 15, 15, 14, 12], "at_200_°C_where_the_cycles_give_no_growth": {"left_on_each_nm2": {"O*": 14, "CH2CC*": 4.7, "CH3CC*": 0.28}, "most_limiting_step": "The face is still slowly filling with O, of which the doses remove less than they bring."}}, "RPBE": {"outcomes": {"50 to 275 °C": "no growth of Ru, with solid C favoured", "300 to 350 °C": "self-limited growth, with solid C favoured", "375 to 650 °C": "self-limited growth"}, "°C": [100, 150, 200, 250, 300, 350, 400], "Ru in a cycle": [0, 0, 0, 0.024, 0.15, 0.71, 1.6], "Ru from the precursor alone, with no sink for its carbon": [0, 0, 0, 0, 0, 0, 0], "Ru from the precursor alone, if its residues can form solids, and its carbon graphite, with no barrier": [0, 0, 5.4, 58, 910, 3600, 4700], "C left in broken ligands by its first dose": [5.5, 9.5, 9.1, 7.7, 5.0, 4.2, 4.2], "at_275_°C_where_the_cycles_give_no_growth": {"left_on_each_nm2": {"O*": 6.2, "C*": 3.9}, "most_limiting_step": "OH* → H* + O*, in the dose and purge of H2O. Its barrier on the bare face is 0.95 eV. Made ten times faster both ways, it raises the growth a few cycles later from 0.066 to 0.17, the most of 23 tried that pile up no residue. Over the last 20 of 200 more cycles the mean growth is 0.17 with that haste, and 0.066 without."}}, "rev-vdW-DF2, if every adsorbate crowds every other": {"50 to 300 °C": "no growth of Ru, with solid C favoured", "325 to 525 °C": "unlimited growth, with solid C favoured; the precursor by itself deposits more if its residues can form RuC (which is unstable to its elements at 300 °C, and so stands for an impure film)", "550 to 575 °C": "no growth of Ru, with solid RuO2 favoured; the precursor by itself deposits more if its residues can form RuC (which is unstable to its elements at 300 °C, and so stands for an impure film)", "600 to 650 °C": "no growth of Ru; the precursor by itself deposits more if its residues can form RuC (which is unstable to its elements at 300 °C, and so stands for an impure film)"}}, "one_simulated_cycle": {"about": "Cycle 3 of rev-vdW-DF2's simulation at 350 °C, on each nm². Only the largest amounts are given.", "doses": [{"dose": "Ru(tmm)(CO)3", "gases_given_off_less_taken_up": {"CO(g)": 18, "H2(g)": 11, "Ru(tmm)(CO)3(g)": -5.2, "CO2(g)": 4.2, "C2H2(g)": 0.06, "H2O(g)": 0.032, "CH3CCH(g)": 0.013}, "left_after_its_purge": {"CH2CC*": 3.8, "O*": 3.5, "C2*": 0.85, "CH*": 0.52, "CHC*": 0.3}}, {"dose": "H2O", "gases_given_off_less_taken_up": {"H2(g)": 40, "H2O(g)": -35, "CO2(g)": 10, "CO(g)": 3.9}, "left_after_its_purge": {"O*": 14}}]}, "simulated_window_up_to_400_°C": {"rev-vdW-DF2": "300 to 400 °C", "r²SCAN+rVV10": "325 to 400 °C", "optB88-vdW": "300 to 350 °C", "RPBE": "375 to 400 °C", "agreement": "All have one, but no temperature is in all of them.", "rev-vdW-DF2, if every adsorbate crowds every other": "none", "what the precursor's own deposition leaves of each window if its carbon can also become graphite with no barrier": {"rev-vdW-DF2": "none", "r²SCAN+rVV10": "none", "optB88-vdW": "none", "RPBE": "none"}, "caveat": "Within rev-vdW-DF2's window, a long dose of the precursor by itself favours solid C. It might go on decomposing on that solid, which the model can't show, so a real window may end far lower.", "solids_within_a_cycle": "At 350 °C rev-vdW-DF2 favours solid C after Ru(tmm)(CO)3, by 1.08 eV an atom; and RuO2 after H2O, by 0.19 eV an atom. The model keeps such atoms on top, for another dose to remove, so a real film may be less pure, or that solid.", "self-limited growth, without the window's other conditions": {"rev-vdW-DF2": "250 to 400 °C", "r²SCAN+rVV10": "275 to 400 °C", "optB88-vdW": "225 to 350 °C", "RPBE": "300 to 400 °C"}}}